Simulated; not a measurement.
{"material": "amorphous Sr₀.₇Mg₀.₃O₁ on GaN", "family": "amorphous insulators on GaN and silicon carbide", "design": {"channel": "GaN", "host": "Sr", "guest": "Mg", "share": 0.3, "nitrogen": 0}, "what": "one periodic stack of amorphous Sr₀.₇Mg₀.₃O₁ and GaN(0001), with two interfaces", "formula": "Ga120Mg17Sr40H18N120O66", "method": "Quenched from the melt with the learned potential PET-MAD, and partly relaxed in r²SCAN with the channel's inner planes held. The barriers use this stack's line-up, HSE06 edges for the channel, and dielectric-dependent PBE0 edges for the vibrating glass. The channel is two mirrored halves, whose backs are capped with hydrogen and face each other across a gap.", "check_against_measurements": {"summary": "Barriers for holes were compared with 18 photoemission values from three groups, mostly of simple oxides on GaN. A change of insulator within one group's values was 0.63 eV off, against 1.03 eV for predicting no change, but among the metal oxides alone it was hardly better than predicting no change. Barriers for electrons failed the same check (1.6 eV off, no better than no change), and oxynitrides, the interface's own dipole and the other properties are unchecked.", "properties": {"barrier for holes": {"bar": "missed, with an error in a change of 0.63 eV, where 0.5 was allowed and predicting no change gives 1.03", "least_change_taken_as_resolved": "0.65 eV"}}, "failed": {"barrier for electrons": "an error in a change of 1.63 eV, against a bar of 0.50 and 1.60 for predicting no change"}}, "known_limit": "Against 12 measured cases on GaN and SiC, ten of this method's conduction edges were within about 0.8 eV, as often high as low. MgO's was about 3 eV too low, and that of an oxide of Al and Ti 1.5 eV too high. So a change in the barrier for electrons between insulators was no better than predicting none.", "caveats": ["By our own rule, a cell is partly crystallised if its cations' strongest Bragg peak is over half a perfect crystal's. Glassy ones have 0.15 to 0.4 of it, and some lie between.", "The hybrid's gaps of these glasses can miss those of real films by about 2 eV either way. Silica's is 9.9 eV against a measured 8.9 (Afanas'ev and Stesmans, 2000), and MgO's barriers on GaN are 2.3 eV for holes and 0.1 for electrons, against a measured 1.2 and 2.8 (Supardan and colleagues, 2019)."], "quench_ps": 13.8, "partly_crystallised": false, "strongest_bragg_peak_of_the_cations": 0.205, "barriers_ev": {"electrons": 1.411, "holes": 0.067}, "r2scan_gap_at_one_k_point_ev": 1.177, "largest_force_left_ev_angstrom": 0.054, "structure_from_learned_potential": {"lattice_angstrom": [[9.567, 5.524, 0.0], [-9.567, 5.524, 0.0], [0.0, 0.0, 51.486]], "sites_fractional": [["Ga", 0.9938, 0.4975, 0.5434], ["Ga", 0.1678, 0.8335, 0.5475], ["Ga", 0.0112, 0.0031, 0.5449], ["Ga", 0.1774, 0.3364, 0.5445], ["Ga", 0.3239, 0.6608, 0.5489], ["Ga", 0.3327, 0.1651, 0.5351], ["Ga", 0.5014, 0.509, 0.5481], ["Ga", 0.6664, 0.8343, 0.5374], ["Ga", 0.5057, 0.0005, 0.5451], ["Ga", 0.6634, 0.3364, 0.5465], ["Ga", 0.8427, 0.6755, 0.5482], ["Ga", 0.8434, 0.1692, 0.5442], ["N", 0.1648, 0.6675, 0.533], ["N", 0.336, 0.998, 0.5327], ["N", 0.1682, 0.1695, 0.5298], ["N", 0.3388, 0.5073, 0.5328], ["N", 0.4948, 0.8275, 0.5326], ["N", 0.4984, 0.3385, 0.5327], ["N", 0.6719, 0.6684, 0.5335], ["N", 0.8387, 0.9992, 0.5323], ["N", 0.6732, 0.1715, 0.5333], ["N", 0.8278, 0.503, 0.533], ["N", 0.0055, 0.8353, 0.5325], ["N", 0.0075, 0.3361, 0.5318], ["Ga", 0.167, 0.6668, 0.4952], ["Ga", 0.3327, 0.996, 0.4938], ["Ga", 0.1645, 0.1675, 0.4926], ["Ga", 0.3345, 0.5019, 0.4953], ["Ga", 0.4964, 0.8313, 0.4942], ["Ga", 0.503, 0.3373, 0.494], ["Ga", 0.6678, 0.6643, 0.4946], ["Ga", 0.8359, 0.0017, 0.4937], ["Ga", 0.6679, 0.1681, 0.4951], ["Ga", 0.8327, 0.5009, 0.4951], ["Ga", 0.0006, 0.8326, 0.4951], ["Ga", 0.0015, 0.3344, 0.4943], ["N", 0.0, 0.5, 0.4821], ["N", 0.1667, 0.8333, 0.4821], ["N", 0.0, 0.0, 0.4821], ["N", 0.1667, 0.3333, 0.4821], ["N", 0.3333, 0.6667, 0.4821], ["N", 0.3333, 0.1667, 0.4821], ["N", 0.5, 0.5, 0.4821], ["N", 0.6667, 0.8333, 0.4821], ["N", 0.5, 0.0, 0.4821], ["N", 0.6667, 0.3333, 0.4821], ["N", 0.8333, 0.6667, 0.4821], ["N", 0.8333, 0.1667, 0.4821], ["Ga", 0.0, 0.5, 0.4441], ["Ga", 0.1667, 0.8333, 0.4441], ["Ga", 0.0, 0.0, 0.4441], ["Ga", 0.1667, 0.3333, 0.4441], ["Ga", 0.3333, 0.6667, 0.4441], ["Ga", 0.3333, 0.1667, 0.4441], ["Ga", 0.5, 0.5, 0.4441], ["Ga", 0.6667, 0.8333, 0.4441], ["Ga", 0.5, 0.0, 0.4441], ["Ga", 0.6667, 0.3333, 0.4441], ["Ga", 0.8333, 0.6667, 0.4441], ["Ga", 0.8333, 0.1667, 0.4441], ["N", 0.1667, 0.6667, 0.4316], ["N", 0.3333, 1.0, 0.4316], ["N", 0.1667, 0.1667, 0.4316], ["N", 0.3333, 0.5, 0.4316], ["N", 0.5, 0.8333, 0.4316], ["N", 0.5, 0.3333, 0.4316], ["N", 0.6667, 0.6667, 0.4316], ["N", 0.8333, 1.0, 0.4316], ["N", 0.6667, 0.1667, 0.4316], ["N", 0.8333, 0.5, 0.4316], ["N", 0.0, 0.8333, 0.4316], ["N", 1.0, 0.3333, 0.4316], ["Ga", 0.1667, 0.6667, 0.3936], ["Ga", 0.3333, 1.0, 0.3936], ["Ga", 0.1667, 0.1667, 0.3936], ["Ga", 0.3333, 0.5, 0.3936], ["Ga", 0.5, 0.8333, 0.3936], ["Ga", 0.5, 0.3333, 0.3936], ["Ga", 0.6667, 0.6667, 0.3936], ["Ga", 0.8333, 1.0, 0.3936], ["Ga", 0.6667, 0.1667, 0.3936], ["Ga", 0.8333, 0.5, 0.3936], ["Ga", 0.0, 0.8333, 0.3936], ["Ga", 1.0, 0.3333, 0.3936], ["N", 0.0, 0.5, 0.3812], ["N", 0.1667, 0.8333, 0.3812], ["N", 0.0, 0.0, 0.3812], ["N", 0.1667, 0.3333, 0.3812], ["N", 0.3333, 0.6667, 0.3812], ["N", 0.3333, 0.1667, 0.3812], ["N", 0.5, 0.5, 0.3812], ["N", 0.6667, 0.8333, 0.3812], ["N", 0.5, 0.0, 0.3812], ["N", 0.6667, 0.3333, 0.3812], ["N", 0.8333, 0.6667, 0.3812], ["N", 0.8333, 0.1667, 0.3812], ["Ga", 0.0, 0.5, 0.3432], ["Ga", 0.1667, 0.8333, 0.3432], ["Ga", 0.0, 0.0, 0.3432], ["Ga", 0.1667, 0.3333, 0.3432], ["Ga", 0.3333, 0.6667, 0.3432], ["Ga", 0.3333, 0.1667, 0.3432], ["Ga", 0.5, 0.5, 0.3432], ["Ga", 0.6667, 0.8333, 0.3432], ["Ga", 0.5, 0.0, 0.3432], ["Ga", 0.6667, 0.3333, 0.3432], ["Ga", 0.8333, 0.6667, 0.3432], ["Ga", 0.8333, 0.1667, 0.3432], ["N", 0.1667, 0.6667, 0.3307], ["N", 0.3333, 1.0, 0.3307], ["N", 0.1667, 0.1667, 0.3307], ["N", 0.3333, 0.5, 0.3307], ["N", 0.5, 0.8333, 0.3307], ["N", 0.5, 0.3333, 0.3307], ["N", 0.6667, 0.6667, 0.3307], ["N", 0.8333, 1.0, 0.3307], ["N", 0.6667, 0.1667, 0.3307], ["N", 0.8333, 0.5, 0.3307], ["N", 0.0, 0.8333, 0.3307], ["N", 1.0, 0.3333, 0.3307], ["H", 0.3333, 1.0, 0.3109], ["H", 0.1667, 0.1667, 0.3109], ["H", 0.3333, 0.5, 0.3109], ["H", 0.5, 0.8333, 0.3109], ["H", 0.6667, 0.6667, 0.3109], ["H", 0.6667, 0.1667, 0.3109], ["H", 0.8333, 0.5, 0.3109], ["H", 0.0, 0.8333, 0.3109], ["H", 1.0, 0.3333, 0.3109], ["Ga", 0.0013, 0.5004, 0.9984], ["Ga", 0.1708, 0.8362, 0.9982], ["Ga", 0.9986, 0.9956, 0.9975], ["Ga", 0.1615, 0.3341, 0.9995], ["Ga", 0.3361, 0.6679, 0.0121], ["Ga", 0.3306, 0.1693, 0.9978], ["Ga", 0.5017, 0.5076, 0.9981], ["Ga", 0.6661, 0.8355, 0.9984], ["Ga", 0.5006, 0.0035, 0.9972], ["Ga", 0.6681, 0.3379, 0.0058], ["Ga", 0.8258, 0.6609, 0.0016], ["Ga", 0.8318, 0.1675, 0.9987], ["N", 0.167, 0.6685, 0.013], ["N", 0.3346, 0.0047, 0.0114], ["N", 0.1639, 0.1664, 0.0114], ["N", 0.3327, 0.4975, 0.0137], ["N", 0.5025, 0.8395, 0.0126], ["N", 0.499, 0.3379, 0.0113], ["N", 0.6622, 0.67, 0.0132], ["N", 0.833, 0.0005, 0.0117], ["N", 0.6646, 0.1675, 0.0122], ["N", 0.8378, 0.4992, 0.0139], ["N", 0.0, 0.8292, 0.0115], ["N", 0.9968, 0.334, 0.0124], ["Ga", 0.1623, 0.667, 0.0514], ["Ga", 0.3336, 0.0008, 0.0494], ["Ga", 0.1657, 0.1656, 0.0495], ["Ga", 0.3331, 0.4954, 0.0517], ["Ga", 0.5054, 0.8388, 0.0513], ["Ga", 0.498, 0.3334, 0.0503], ["Ga", 0.6656, 0.6673, 0.0504], ["Ga", 0.8344, 0.0002, 0.0495], ["Ga", 0.667, 0.1655, 0.0505], ["Ga", 0.8352, 0.5009, 0.0514], ["Ga", 0.0005, 0.8339, 0.0497], ["Ga", 0.9994, 0.3332, 0.0499], ["N", 0.0, 0.5, 0.0629], ["N", 0.1667, 0.8333, 0.0629], ["N", 0.0, 0.0, 0.0629], ["N", 0.1667, 0.3333, 0.0629], ["N", 0.3333, 0.6667, 0.0629], ["N", 0.3333, 0.1667, 0.0629], ["N", 0.5, 0.5, 0.0629], ["N", 0.6667, 0.8333, 0.0629], ["N", 0.5, 0.0, 0.0629], ["N", 0.6667, 0.3333, 0.0629], ["N", 0.8333, 0.6667, 0.0629], ["N", 0.8333, 0.1667, 0.0629], ["Ga", 0.0, 0.5, 0.1009], ["Ga", 0.1667, 0.8333, 0.1009], ["Ga", 0.0, 0.0, 0.1009], ["Ga", 0.1667, 0.3333, 0.1009], ["Ga", 0.3333, 0.6667, 0.1009], ["Ga", 0.3333, 0.1667, 0.1009], ["Ga", 0.5, 0.5, 0.1009], ["Ga", 0.6667, 0.8333, 0.1009], ["Ga", 0.5, 0.0, 0.1009], ["Ga", 0.6667, 0.3333, 0.1009], ["Ga", 0.8333, 0.6667, 0.1009], ["Ga", 0.8333, 0.1667, 0.1009], ["N", 0.1667, 0.6667, 0.1133], ["N", 0.3333, 1.0, 0.1133], ["N", 0.1667, 0.1667, 0.1133], ["N", 0.3333, 0.5, 0.1133], ["N", 0.5, 0.8333, 0.1133], ["N", 0.5, 0.3333, 0.1133], ["N", 0.6667, 0.6667, 0.1133], ["N", 0.8333, 1.0, 0.1133], ["N", 0.6667, 0.1667, 0.1133], ["N", 0.8333, 0.5, 0.1133], ["N", 0.0, 0.8333, 0.1133], ["N", 1.0, 0.3333, 0.1133], ["Ga", 0.1667, 0.6667, 0.1513], ["Ga", 0.3333, 1.0, 0.1513], ["Ga", 0.1667, 0.1667, 0.1513], ["Ga", 0.3333, 0.5, 0.1513], ["Ga", 0.5, 0.8333, 0.1513], ["Ga", 0.5, 0.3333, 0.1513], ["Ga", 0.6667, 0.6667, 0.1513], ["Ga", 0.8333, 1.0, 0.1513], ["Ga", 0.6667, 0.1667, 0.1513], ["Ga", 0.8333, 0.5, 0.1513], ["Ga", 0.0, 0.8333, 0.1513], ["Ga", 1.0, 0.3333, 0.1513], ["N", 0.0, 0.5, 0.1638], ["N", 0.1667, 0.8333, 0.1638], ["N", 0.0, 0.0, 0.1638], ["N", 0.1667, 0.3333, 0.1638], ["N", 0.3333, 0.6667, 0.1638], ["N", 0.3333, 0.1667, 0.1638], ["N", 0.5, 0.5, 0.1638], ["N", 0.6667, 0.8333, 0.1638], ["N", 0.5, 0.0, 0.1638], ["N", 0.6667, 0.3333, 0.1638], ["N", 0.8333, 0.6667, 0.1638], ["N", 0.8333, 0.1667, 0.1638], ["Ga", 0.0, 0.5, 0.2018], ["Ga", 0.1667, 0.8333, 0.2018], ["Ga", 0.0, 0.0, 0.2018], ["Ga", 0.1667, 0.3333, 0.2018], ["Ga", 0.3333, 0.6667, 0.2018], ["Ga", 0.3333, 0.1667, 0.2018], ["Ga", 0.5, 0.5, 0.2018], ["Ga", 0.6667, 0.8333, 0.2018], ["Ga", 0.5, 0.0, 0.2018], ["Ga", 0.6667, 0.3333, 0.2018], ["Ga", 0.8333, 0.6667, 0.2018], ["Ga", 0.8333, 0.1667, 0.2018], ["N", 0.1667, 0.6667, 0.2142], ["N", 0.3333, 1.0, 0.2142], ["N", 0.1667, 0.1667, 0.2142], ["N", 0.3333, 0.5, 0.2142], ["N", 0.5, 0.8333, 0.2142], ["N", 0.5, 0.3333, 0.2142], ["N", 0.6667, 0.6667, 0.2142], ["N", 0.8333, 1.0, 0.2142], ["N", 0.6667, 0.1667, 0.2142], ["N", 0.8333, 0.5, 0.2142], ["N", 0.0, 0.8333, 0.2142], ["N", 1.0, 0.3333, 0.2142], ["H", 0.3333, 1.0, 0.234], ["H", 0.1667, 0.1667, 0.234], ["H", 0.3333, 0.5, 0.234], ["H", 0.5, 0.8333, 0.234], ["H", 0.6667, 0.6667, 0.234], ["H", 0.6667, 0.1667, 0.234], ["H", 0.8333, 0.5, 0.234], ["H", 0.0, 0.8333, 0.234], ["H", 1.0, 0.3333, 0.234], ["Sr", 0.197, 0.4399, 0.7092], ["O", 0.255, 0.5802, 0.808], ["O", 0.8855, 0.0914, 0.9157], ["Sr", 0.438, 0.5289, 0.7922], ["Sr", 0.6847, 0.741, 0.6079], ["O", 0.3993, 0.3377, 0.6398], ["O", 0.6449, 0.751, 0.7482], ["Sr", 0.9646, 0.6918, 0.9439], ["O", 0.6, 0.4565, 0.8139], ["Sr", 0.2415, 0.4533, 0.8799], ["Sr", 0.2853, 0.656, 0.9544], ["Mg", 0.0621, 0.8982, 0.6019], ["O", 0.8069, 0.66, 0.8548], ["O", 0.3871, 0.2111, 0.8579], ["Sr", 0.695, 0.1755, 0.5993], ["O", 0.8217, 0.1591, 0.9637], ["Mg", 0.1097, 0.6393, 0.5958], ["O", 0.3007, 0.6429, 0.9106], ["Sr", 0.3902, 0.8697, 0.6144], ["O", 0.983, 0.9713, 0.9624], ["O", 0.1719, 0.8277, 0.5833], ["O", 0.5095, 0.7579, 0.6314], ["Sr", 0.8586, 0.4671, 0.8693], ["Mg", 0.1466, 0.6488, 0.8287], ["O", 0.2943, 0.0523, 0.748], ["Mg", 0.3453, 0.0161, 0.9491], ["O", 0.1778, 0.1727, 0.7046], ["Sr", 0.4307, 0.3323, 0.7173], ["O", 0.0266, 0.9327, 0.8843], ["O", 0.9662, 0.4733, 0.5787], ["Sr", 0.07, 0.3104, 0.8171], ["O", 0.5093, 0.1447, 0.8117], ["Mg", 0.4368, 0.2766, 0.8227], ["O", 0.0486, 0.2839, 0.6243], ["Sr", 0.6998, 0.3366, 0.7922], ["Sr", 0.7633, 0.0377, 0.6514], ["Sr", 0.6318, 0.0781, 0.9201], ["Sr", 0.8, 0.5095, 0.6106], ["O", 0.9357, 0.2554, 0.6767], ["Sr", 0.7483, 0.7051, 0.7141], ["O", 0.5961, 0.9238, 0.8758], ["O", 0.6237, 0.3232, 0.5813], ["O", 0.7195, 0.1579, 0.7358], ["Mg", 0.6654, 0.6618, 0.9508], ["O", 0.9225, 0.3585, 0.7883], ["O", 0.2843, 0.8413, 0.8445], ["Sr", 0.471, 0.2874, 0.8992], ["O", 0.0765, 0.0362, 0.5779], ["O", 0.2804, 0.278, 0.8051], ["O", 0.1933, 0.3294, 0.5796], ["Sr", 0.9264, 0.8251, 0.6593], ["O", 0.0725, 0.7309, 0.8014], ["Mg", 0.8997, 0.2668, 0.7551], ["O", 0.8918, 0.9574, 0.6241], ["O", 0.8835, 0.1701, 0.5788], ["Sr", 0.8479, 0.0026, 0.8716], ["O", 0.7679, 0.5937, 0.9694], ["Sr", 0.4225, 0.1262, 0.6596], ["Sr", 0.3214, 0.935, 0.7914], ["Mg", 0.83, 0.9954, 0.9499], ["O", 0.3445, 0.7113, 0.7152], ["O", 0.5909, 0.327, 0.6858], ["Sr", 0.4868, 0.7164, 0.677], ["O", 0.3417, 0.4629, 0.7483], ["Sr", 0.1574, 0.1952, 0.6559], ["Sr", 0.8862, 0.789, 0.8151], ["Sr", 0.7011, 0.9288, 0.7776], ["O", 0.0248, 0.5251, 0.9635], ["O", 0.4705, 0.5825, 0.862], ["O", 0.9716, 0.045, 0.8306], ["O", 0.9823, 0.6419, 0.9], ["Mg", 0.5683, 0.4632, 0.6632], ["O", 0.1714, 0.9908, 0.6346], ["Mg", 0.3241, 0.3493, 0.9495], ["Sr", 0.1656, 0.0271, 0.8473], ["Sr", 0.118, 0.584, 0.7703], ["O", 0.5225, 0.9856, 0.5791], ["O", 0.5761, 0.0765, 0.6373], ["O", 0.0281, 0.5631, 0.6304], ["Sr", 0.4632, 0.7637, 0.8369], ["Sr", 0.3835, 0.2727, 0.5955], ["Mg", 0.8815, 0.7377, 0.889], ["O", 0.1958, 0.8358, 0.9627], ["Mg", 0.9946, 0.115, 0.6007], ["O", 0.9486, 0.1184, 0.7587], ["O", 0.3309, 0.1793, 0.9618], ["Mg", 0.0404, 0.3578, 0.5904], ["O", 0.6765, 0.2604, 0.8899], ["O", 0.4779, 0.5215, 0.9628], ["O", 0.0028, 0.4331, 0.7312], ["Mg", 0.0459, 0.4145, 0.6503], ["O", 0.4433, 0.8342, 0.7686], ["Sr", 0.5119, 0.0793, 0.8581], ["O", 0.6472, 0.7494, 0.8143], ["O", 0.2321, 0.5286, 0.665], ["Mg", 0.4452, 0.6843, 0.7437], ["Mg", 0.6226, 0.5942, 0.8408], ["O", 0.3214, 0.9644, 0.6935], ["O", 0.1745, 0.3651, 0.9648], ["Sr", 0.7986, 0.3294, 0.7019], ["Sr", 0.171, 0.724, 0.6888], ["O", 0.725, 0.6107, 0.643], ["Sr", 0.2234, 0.7968, 0.8913], ["O", 0.7446, 0.7095, 0.9161], ["O", 0.5079, 0.5221, 0.5832], ["O", 0.5219, 0.5407, 0.6936], ["Sr", 0.336, 0.5213, 0.6191], ["O", 0.8669, 0.7097, 0.5834], ["O", 0.6598, 0.8284, 0.9625], ["O", 0.2732, 0.3157, 0.9131], ["O", 0.3678, 0.0344, 0.9115], ["O", 0.7655, 0.8876, 0.6848], ["Sr", 0.5462, 0.7212, 0.9005], ["Sr", 0.4651, 0.9795, 0.7301], ["Sr", 0.1109, 0.0713, 0.9221], ["Sr", 0.9096, 0.0809, 0.7128], ["O", 0.0102, 0.8127, 0.7035], ["O", 0.2813, 0.6409, 0.5839], ["Sr", 0.9915, 0.3295, 0.9368], ["Mg", 0.185, 0.9918, 0.7138], ["O", 0.0648, 0.4743, 0.8521], ["Sr", 0.19, 0.1922, 0.7635], ["O", 0.5001, 0.0014, 0.9622]]}, "structure_after_r2scan": {"lattice_angstrom": [[9.567, 5.524, 0.0], [-9.567, 5.524, 0.0], [0.0, 0.0, 51.486]], "sites_fractional": [["Ga", 0.9927, 0.4946, 0.5436], ["Ga", 0.1658, 0.8299, 0.5472], ["Ga", 0.0068, 0.0012, 0.5456], ["Ga", 0.1759, 0.3359, 0.5451], ["Ga", 0.3245, 0.6601, 0.5485], ["Ga", 0.3319, 0.1637, 0.5356], ["Ga", 0.4992, 0.5056, 0.5478], ["Ga", 0.6654, 0.8328, 0.5379], ["Ga", 0.5035, 0.9992, 0.5455], ["Ga", 0.6634, 0.3345, 0.5469], ["Ga", 0.8408, 0.674, 0.5486], ["Ga", 0.8383, 0.1651, 0.5439], ["N", 0.1634, 0.6645, 0.5329], ["N", 0.3337, 0.996, 0.5326], ["N", 0.1668, 0.1675, 0.5307], ["N", 0.3372, 0.5051, 0.5326], ["N", 0.4947, 0.8274, 0.5327], ["N", 0.4982, 0.3362, 0.5326], ["N", 0.6703, 0.6666, 0.5336], ["N", 0.8366, 0.997, 0.5318], ["N", 0.6702, 0.1693, 0.533], ["N", 0.8277, 0.502, 0.5332], ["N", 0.0039, 0.8343, 0.5328], ["N", 0.0048, 0.3328, 0.5319], ["Ga", 0.1665, 0.6663, 0.4953], ["Ga", 0.3326, 0.9959, 0.494], ["Ga", 0.1641, 0.1673, 0.4933], ["Ga", 0.3341, 0.5015, 0.4953], ["Ga", 0.4965, 0.8314, 0.4944], ["Ga", 0.5029, 0.337, 0.4943], ["Ga", 0.6678, 0.6643, 0.4948], ["Ga", 0.8355, 0.0013, 0.4938], ["Ga", 0.6675, 0.1679, 0.4952], ["Ga", 0.8326, 0.5009, 0.4954], ["Ga", 0.0003, 0.8326, 0.4954], ["Ga", 0.0014, 0.3341, 0.4946], ["N", 0.0, 0.5, 0.4821], ["N", 0.1667, 0.8333, 0.4821], ["N", 0.0, 0.0, 0.4821], ["N", 0.1667, 0.3333, 0.4821], ["N", 0.3333, 0.6667, 0.4821], ["N", 0.3333, 0.1667, 0.4821], ["N", 0.5, 0.5, 0.4821], ["N", 0.6667, 0.8333, 0.4821], ["N", 0.5, 0.0, 0.4821], ["N", 0.6667, 0.3333, 0.4821], ["N", 0.8333, 0.6667, 0.4821], ["N", 0.8333, 0.1667, 0.4821], ["Ga", 0.0, 0.5, 0.4441], ["Ga", 0.1667, 0.8333, 0.4441], ["Ga", 0.0, 0.0, 0.4441], ["Ga", 0.1667, 0.3333, 0.4441], ["Ga", 0.3333, 0.6667, 0.4441], ["Ga", 0.3333, 0.1667, 0.4441], ["Ga", 0.5, 0.5, 0.4441], ["Ga", 0.6667, 0.8333, 0.4441], ["Ga", 0.5, 0.0, 0.4441], ["Ga", 0.6667, 0.3333, 0.4441], ["Ga", 0.8333, 0.6667, 0.4441], ["Ga", 0.8333, 0.1667, 0.4441], ["N", 0.1667, 0.6667, 0.4316], ["N", 0.3333, 1.0, 0.4316], ["N", 0.1667, 0.1667, 0.4316], ["N", 0.3333, 0.5, 0.4316], ["N", 0.5, 0.8333, 0.4316], ["N", 0.5, 0.3333, 0.4316], ["N", 0.6667, 0.6667, 0.4316], ["N", 0.8333, 1.0, 0.4316], ["N", 0.6667, 0.1667, 0.4316], ["N", 0.8333, 0.5, 0.4316], ["N", 0.0, 0.8333, 0.4316], ["N", 1.0, 0.3333, 0.4316], ["Ga", 0.1667, 0.6667, 0.3936], ["Ga", 0.3333, 1.0, 0.3936], ["Ga", 0.1667, 0.1667, 0.3936], ["Ga", 0.3333, 0.5, 0.3936], ["Ga", 0.5, 0.8333, 0.3936], ["Ga", 0.5, 0.3333, 0.3936], ["Ga", 0.6667, 0.6667, 0.3936], ["Ga", 0.8333, 1.0, 0.3936], ["Ga", 0.6667, 0.1667, 0.3936], ["Ga", 0.8333, 0.5, 0.3936], ["Ga", 0.0, 0.8333, 0.3936], ["Ga", 1.0, 0.3333, 0.3936], ["N", 0.0, 0.5, 0.3812], ["N", 0.1667, 0.8333, 0.3812], ["N", 0.0, 0.0, 0.3812], ["N", 0.1667, 0.3333, 0.3812], ["N", 0.3333, 0.6667, 0.3812], ["N", 0.3333, 0.1667, 0.3812], ["N", 0.5, 0.5, 0.3812], ["N", 0.6667, 0.8333, 0.3812], ["N", 0.5, 0.0, 0.3812], ["N", 0.6667, 0.3333, 0.3812], ["N", 0.8333, 0.6667, 0.3812], ["N", 0.8333, 0.1667, 0.3812], ["Ga", 0.0, 0.5, 0.3432], ["Ga", 0.1667, 0.8333, 0.3432], ["Ga", 0.0, 0.0, 0.3432], ["Ga", 0.1667, 0.3333, 0.3432], ["Ga", 0.3333, 0.6667, 0.3432], ["Ga", 0.3333, 0.1667, 0.3432], ["Ga", 0.5, 0.5, 0.3432], ["Ga", 0.6667, 0.8333, 0.3432], ["Ga", 0.5, 0.0, 0.3432], ["Ga", 0.6667, 0.3333, 0.3432], ["Ga", 0.8333, 0.6667, 0.3432], ["Ga", 0.8333, 0.1667, 0.3432], ["N", 0.1667, 0.6667, 0.3307], ["N", 0.3333, 1.0, 0.3307], ["N", 0.1667, 0.1667, 0.3307], ["N", 0.3333, 0.5, 0.3307], ["N", 0.5, 0.8333, 0.3307], ["N", 0.5, 0.3333, 0.3307], ["N", 0.6667, 0.6667, 0.3307], ["N", 0.8333, 1.0, 0.3307], ["N", 0.6667, 0.1667, 0.3307], ["N", 0.8333, 0.5, 0.3307], ["N", 0.0, 0.8333, 0.3307], ["N", 1.0, 0.3333, 0.3307], ["H", 0.3333, 1.0, 0.3109], ["H", 0.1667, 0.1667, 0.3109], ["H", 0.3333, 0.5, 0.3109], ["H", 0.5, 0.8333, 0.3109], ["H", 0.6667, 0.6667, 0.3109], ["H", 0.6667, 0.1667, 0.3109], ["H", 0.8333, 0.5, 0.3109], ["H", 0.0, 0.8333, 0.3109], ["H", 1.0, 0.3333, 0.3109], ["Ga", 0.9996, 0.4976, 0.9988], ["Ga", 0.1692, 0.8339, 0.9982], ["Ga", 0.9981, 0.9949, 0.9976], ["Ga", 0.1603, 0.3323, 0.9995], ["Ga", 0.3361, 0.6682, 0.0118], ["Ga", 0.33, 0.1665, 0.9979], ["Ga", 0.5001, 0.5057, 0.9982], ["Ga", 0.6665, 0.8346, 0.9986], ["Ga", 0.5006, 0.0028, 0.9972], ["Ga", 0.6681, 0.3386, 0.005], ["Ga", 0.8251, 0.6595, 0.0016], ["Ga", 0.8314, 0.1664, 0.9986], ["N", 0.1661, 0.6668, 0.0131], ["N", 0.3337, 0.0023, 0.0116], ["N", 0.1639, 0.1655, 0.0115], ["N", 0.3318, 0.4973, 0.0137], ["N", 0.503, 0.839, 0.0127], ["N", 0.4983, 0.3365, 0.0113], ["N", 0.6616, 0.6683, 0.0132], ["N", 0.8329, 0.9997, 0.0119], ["N", 0.6647, 0.1681, 0.012], ["N", 0.8374, 0.4985, 0.0141], ["N", 0.999, 0.8282, 0.0116], ["N", 0.9962, 0.3321, 0.0126], ["Ga", 0.1623, 0.6669, 0.0512], ["Ga", 0.3335, 0.0006, 0.0493], ["Ga", 0.1656, 0.1655, 0.0494], ["Ga", 0.333, 0.4954, 0.0515], ["Ga", 0.5054, 0.8388, 0.0511], ["Ga", 0.4981, 0.3333, 0.0501], ["Ga", 0.6656, 0.6672, 0.0503], ["Ga", 0.8344, 0.0003, 0.0494], ["Ga", 0.667, 0.1659, 0.0502], ["Ga", 0.835, 0.5006, 0.0513], ["Ga", 0.0002, 0.8337, 0.0495], ["Ga", 0.9991, 0.3328, 0.0499], ["N", 0.0, 0.5, 0.0629], ["N", 0.1667, 0.8333, 0.0629], ["N", 0.0, 0.0, 0.0629], ["N", 0.1667, 0.3333, 0.0629], ["N", 0.3333, 0.6667, 0.0629], ["N", 0.3333, 0.1667, 0.0629], ["N", 0.5, 0.5, 0.0629], ["N", 0.6667, 0.8333, 0.0629], ["N", 0.5, 0.0, 0.0629], ["N", 0.6667, 0.3333, 0.0629], ["N", 0.8333, 0.6667, 0.0629], ["N", 0.8333, 0.1667, 0.0629], ["Ga", 0.0, 0.5, 0.1009], ["Ga", 0.1667, 0.8333, 0.1009], ["Ga", 0.0, 0.0, 0.1009], ["Ga", 0.1667, 0.3333, 0.1009], ["Ga", 0.3333, 0.6667, 0.1009], ["Ga", 0.3333, 0.1667, 0.1009], ["Ga", 0.5, 0.5, 0.1009], ["Ga", 0.6667, 0.8333, 0.1009], ["Ga", 0.5, 0.0, 0.1009], ["Ga", 0.6667, 0.3333, 0.1009], ["Ga", 0.8333, 0.6667, 0.1009], ["Ga", 0.8333, 0.1667, 0.1009], ["N", 0.1667, 0.6667, 0.1133], ["N", 0.3333, 1.0, 0.1133], ["N", 0.1667, 0.1667, 0.1133], ["N", 0.3333, 0.5, 0.1133], ["N", 0.5, 0.8333, 0.1133], ["N", 0.5, 0.3333, 0.1133], ["N", 0.6667, 0.6667, 0.1133], ["N", 0.8333, 1.0, 0.1133], ["N", 0.6667, 0.1667, 0.1133], ["N", 0.8333, 0.5, 0.1133], ["N", 0.0, 0.8333, 0.1133], ["N", 1.0, 0.3333, 0.1133], ["Ga", 0.1667, 0.6667, 0.1513], ["Ga", 0.3333, 1.0, 0.1513], ["Ga", 0.1667, 0.1667, 0.1513], ["Ga", 0.3333, 0.5, 0.1513], ["Ga", 0.5, 0.8333, 0.1513], ["Ga", 0.5, 0.3333, 0.1513], ["Ga", 0.6667, 0.6667, 0.1513], ["Ga", 0.8333, 1.0, 0.1513], ["Ga", 0.6667, 0.1667, 0.1513], ["Ga", 0.8333, 0.5, 0.1513], ["Ga", 0.0, 0.8333, 0.1513], ["Ga", 1.0, 0.3333, 0.1513], ["N", 0.0, 0.5, 0.1638], ["N", 0.1667, 0.8333, 0.1638], ["N", 0.0, 0.0, 0.1638], ["N", 0.1667, 0.3333, 0.1638], ["N", 0.3333, 0.6667, 0.1638], ["N", 0.3333, 0.1667, 0.1638], ["N", 0.5, 0.5, 0.1638], ["N", 0.6667, 0.8333, 0.1638], ["N", 0.5, 0.0, 0.1638], ["N", 0.6667, 0.3333, 0.1638], ["N", 0.8333, 0.6667, 0.1638], ["N", 0.8333, 0.1667, 0.1638], ["Ga", 0.0, 0.5, 0.2018], ["Ga", 0.1667, 0.8333, 0.2018], ["Ga", 0.0, 0.0, 0.2018], ["Ga", 0.1667, 0.3333, 0.2018], ["Ga", 0.3333, 0.6667, 0.2018], ["Ga", 0.3333, 0.1667, 0.2018], ["Ga", 0.5, 0.5, 0.2018], ["Ga", 0.6667, 0.8333, 0.2018], ["Ga", 0.5, 0.0, 0.2018], ["Ga", 0.6667, 0.3333, 0.2018], ["Ga", 0.8333, 0.6667, 0.2018], ["Ga", 0.8333, 0.1667, 0.2018], ["N", 0.1667, 0.6667, 0.2142], ["N", 0.3333, 1.0, 0.2142], ["N", 0.1667, 0.1667, 0.2142], ["N", 0.3333, 0.5, 0.2142], ["N", 0.5, 0.8333, 0.2142], ["N", 0.5, 0.3333, 0.2142], ["N", 0.6667, 0.6667, 0.2142], ["N", 0.8333, 1.0, 0.2142], ["N", 0.6667, 0.1667, 0.2142], ["N", 0.8333, 0.5, 0.2142], ["N", 0.0, 0.8333, 0.2142], ["N", 1.0, 0.3333, 0.2142], ["H", 0.3333, 1.0, 0.234], ["H", 0.1667, 0.1667, 0.234], ["H", 0.3333, 0.5, 0.234], ["H", 0.5, 0.8333, 0.234], ["H", 0.6667, 0.6667, 0.234], ["H", 0.6667, 0.1667, 0.234], ["H", 0.8333, 0.5, 0.234], ["H", 0.0, 0.8333, 0.234], ["H", 1.0, 0.3333, 0.234], ["Sr", 0.1574, 0.4125, 0.7105], ["O", 0.2399, 0.5588, 0.809], ["O", 0.8846, 0.0831, 0.9151], ["Sr", 0.4216, 0.5037, 0.791], ["Sr", 0.6636, 0.7185, 0.6097], ["O", 0.3953, 0.33, 0.6388], ["O", 0.5943, 0.6882, 0.7522], ["Sr", 0.9591, 0.6788, 0.9435], ["O", 0.5746, 0.4233, 0.8136], ["Sr", 0.2249, 0.4252, 0.88], ["Sr", 0.2758, 0.6364, 0.9549], ["Mg", 0.0517, 0.8841, 0.6008], ["O", 0.7857, 0.632, 0.8552], ["O", 0.3574, 0.1803, 0.8583], ["Sr", 0.6863, 0.168, 0.6014], ["O", 0.8236, 0.1568, 0.9637], ["Mg", 0.1123, 0.6312, 0.5956], ["O", 0.2796, 0.6146, 0.9112], ["Sr", 0.3787, 0.8594, 0.6144], ["O", 0.9817, 0.9695, 0.9627], ["O", 0.1652, 0.8191, 0.5829], ["O", 0.4884, 0.7413, 0.6331], ["Sr", 0.8396, 0.438, 0.8677], ["Mg", 0.1305, 0.6235, 0.8303], ["O", 0.26, 0.0287, 0.7488], ["Mg", 0.3411, 0.007, 0.9492], ["O", 0.1641, 0.1593, 0.7036], ["Sr", 0.4128, 0.3219, 0.7194], ["O", 0.0163, 0.8997, 0.8859], ["O", 0.9669, 0.4672, 0.5788], ["Sr", 0.0519, 0.2853, 0.8196], ["O", 0.4712, 0.107, 0.8124], ["Mg", 0.4077, 0.2464, 0.8229], ["O", 0.0112, 0.258, 0.6242], ["Sr", 0.6617, 0.2876, 0.7898], ["Sr", 0.7211, 0.0133, 0.6541], ["Sr", 0.6225, 0.0598, 0.9187], ["Sr", 0.8047, 0.5072, 0.611], ["O", 0.9063, 0.2416, 0.6782], ["Sr", 0.7267, 0.695, 0.7166], ["O", 0.5803, 0.8985, 0.8776], ["O", 0.6277, 0.3228, 0.5816], ["O", 0.6651, 0.1754, 0.7452], ["Mg", 0.6623, 0.6562, 0.951], ["O", 0.8982, 0.322, 0.7911], ["O", 0.265, 0.8125, 0.8466], ["Sr", 0.4571, 0.2661, 0.8981], ["O", 0.051, 0.0249, 0.5795], ["O", 0.2541, 0.2529, 0.805], ["O", 0.1903, 0.3317, 0.5801], ["Sr", 0.9062, 0.8214, 0.6596], ["O", 0.0529, 0.7032, 0.8033], ["Mg", 0.8605, 0.235, 0.757], ["O", 0.8412, 0.9365, 0.6263], ["O", 0.866, 0.1557, 0.5784], ["Sr", 0.8308, 0.9649, 0.8728], ["O", 0.7638, 0.5865, 0.9698], ["Sr", 0.3917, 0.1075, 0.6602], ["Sr", 0.2913, 0.9028, 0.7912], ["Mg", 0.8293, 0.9929, 0.9497], ["O", 0.3048, 0.6746, 0.7143], ["O", 0.5617, 0.2983, 0.6864], ["Sr", 0.4538, 0.6802, 0.6782], ["O", 0.2972, 0.4306, 0.7486], ["Sr", 0.1557, 0.209, 0.656], ["Sr", 0.8626, 0.7574, 0.8149], ["Sr", 0.666, 0.8865, 0.7779], ["O", 0.0186, 0.516, 0.9639], ["O", 0.4535, 0.555, 0.8629], ["O", 0.9518, 0.0072, 0.8313], ["O", 0.9594, 0.6056, 0.9007], ["Mg", 0.5604, 0.4461, 0.6639], ["O", 0.1379, 0.9753, 0.6345], ["Mg", 0.3203, 0.3409, 0.9497], ["Sr", 0.1446, 0.9846, 0.8473], ["Sr", 0.0863, 0.5445, 0.773], ["O", 0.5118, 0.9869, 0.5796], ["O", 0.5473, 0.0634, 0.6373], ["O", 0.0384, 0.5599, 0.6308], ["Sr", 0.4435, 0.7344, 0.838], ["Sr", 0.3841, 0.2677, 0.5955], ["Mg", 0.8638, 0.7063, 0.8892], ["O", 0.1904, 0.8274, 0.963], ["Mg", 0.9545, 0.0842, 0.6032], ["O", 0.8986, 0.0786, 0.7554], ["O", 0.3296, 0.1729, 0.9622], ["Mg", 0.0236, 0.336, 0.5902], ["O", 0.657, 0.2351, 0.8882], ["O", 0.4733, 0.5176, 0.963], ["O", 0.9664, 0.4012, 0.7336], ["Mg", 0.0239, 0.3924, 0.6506], ["O", 0.4181, 0.812, 0.767], ["Sr", 0.4883, 0.0505, 0.8582], ["O", 0.623, 0.7196, 0.8148], ["O", 0.2136, 0.4655, 0.6639], ["Mg", 0.4051, 0.6537, 0.7441], ["Mg", 0.6003, 0.5616, 0.8407], ["O", 0.2964, 0.9438, 0.6942], ["O", 0.173, 0.3639, 0.9648], ["Sr", 0.7648, 0.3085, 0.7052], ["Sr", 0.14, 0.7109, 0.6898], ["O", 0.7197, 0.5949, 0.6437], ["Sr", 0.2034, 0.7709, 0.8925], ["O", 0.7335, 0.6969, 0.916], ["O", 0.5009, 0.5126, 0.5828], ["O", 0.5197, 0.5269, 0.6945], ["Sr", 0.3207, 0.5086, 0.6184], ["O", 0.8608, 0.7052, 0.5839], ["O", 0.6618, 0.8251, 0.963], ["O", 0.2666, 0.3005, 0.9139], ["O", 0.3557, 0.0141, 0.9116], ["O", 0.729, 0.87, 0.6879], ["Sr", 0.525, 0.6914, 0.9011], ["Sr", 0.4383, 0.9698, 0.7319], ["Sr", 0.1049, 0.056, 0.9216], ["Sr", 0.9093, 0.0658, 0.7102], ["O", 0.9861, 0.8083, 0.7039], ["O", 0.2881, 0.6454, 0.5833], ["Sr", 0.9879, 0.325, 0.9354], ["Mg", 0.1642, 0.9798, 0.714], ["O", 0.0517, 0.4501, 0.8534], ["Sr", 0.1515, 0.1619, 0.7649], ["O", 0.4992, 0.9992, 0.9624]]}, "definitions": "The barrier for holes is the channel's valence edge less the insulator's, and that for electrons is the insulator's conduction edge less the channel's. By our own rule, the glass's valence edge passes over one filled level for every 20 anions, which in oxides usually puts it 0.2 to 0.7 eV under the highest, and with nitrogen can put it further. Its conduction edge passes over up to as many empty levels that are spread over fewer than ten atoms.", "run_times": ["r²SCAN and HSE06 on the channel's crystal (4 atoms): 11 s on 16 vCPUs (Intel Xeon).", "melt, quench and vibrations of the glass with PET-MAD, 6 runs (108 atoms): 1,718 to 2,074 s each on 4 vCPUs (AMD EPYC).", "r²SCAN relaxation of the glass in the DFT code, 6 runs (108 atoms): 118 to 768 s each on 16 vCPUs (AMD EPYC, Intel Xeon).", "levels of the glass in the DFT code, once with HSE06 and twice with dielectric-dependent PBE0, 6 runs (108 atoms): 316 to 507 s each on 16 vCPUs (AMD EPYC, Intel Xeon).", "melt and quench of the insulator on the channel with PET-MAD, 10 runs (291 atoms): 641 to 1,839 s each on 16 vCPUs (AMD EPYC, Intel Xeon).", "r²SCAN relaxation of the stack in the DFT code, 10 runs (381 atoms): 611 to 1,734 s each on 16 vCPUs (AMD EPYC, Intel Xeon)."]}